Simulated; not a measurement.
{"formula": "NaAg2CuCl6", "space_group": "P1", "property": "relaxed structure and formation energy", "method": {"name": "r²SCAN", "program": "dft", "known_error": "On oxides and halides in our tests, it missed measured formation enthalpies by 0.07 eV per atom and volumes by 1% on average. Its competing phases and elements may have used any of our builds. Put on one zero, their energies agreed within 0.13 meV per atom in nine of ten, but about one magnetic run in fifty ended in another state."}, "notes": ["The hull is built from a list of measured and predicted phases of these elements, in the same method. Most of those were relaxed by a learned potential and then loosely by DFT, which in a few left the potential's cell as it was.", "In our tests the cohesive energies of 22 transition metals missed by 0.4 eV per atom on average, and a compound carries its elements' errors in proportion.", "A label such as Ag1 counts that element's sites, in the structure's order.", "The formation energy is relative to bcc Na, fcc Ag, fcc Cu and Cl₂ molecules.", "Our list of phases has no other structure of this formula, so none was compared.", "r²SCAN binds monovalent Cu in halides too weakly against divalent Cu and the metal, by 0.3 to 0.5 eV for each Cu atom in our tests against measurement. So it makes the real CuCl, CuBr and CuI unstable, and halides with less Cu too stable.", "Its gap is called direct or indirect in the zone of the magnetic cell, which is twice as large as the crystal's primitive cell and folds its bands.", "r²SCAN can choose the wrong magnetic order, or give one to a crystal that really has none."], "caution": "Some of these results are doubtful; see the notes after them.", "values": {"formation_energy_eV_per_atom": -0.912, "energy_above_hull_meV_per_atom": 36, "cohesive_energy_eV_per_atom": 2.76, "band_gap_eV": 0.19, "gap_is_direct": false, "least_direct_gap_eV": 0.32, "density_g_per_cm3": 3.71, "volume_Å3_per_atom": 23.08, "magnetic_order": "antiferromagnetic", "kind_of_order_is_decided_in_this_method": true, "net_moment_μB_per_formula_unit": 0.0, "dimensions_of_bonding": 3, "is_polar": true, "nearest_neighbours_Å": {"Cu–Cl": 2.27, "Ag–Cl": 2.46, "Na–Cl": 2.69}, "neighbours": {"Na": "6 Cl at 2.69 to 3.03 Å [NaCl₆ octahedron, uneven bonds, angles 77 to 105°]", "Ag1": "6 Cl at 2.61 to 2.84 Å [AgCl₆ octahedron, angles 70 to 105°]", "Ag2": "6 Cl (4 at 2.46 to 2.55 and 2 at 2.90 to 3.17 Å) [AgCl₆ octahedron, uneven bonds, angles 78 to 98°]", "Cu": "6 Cl (4 at 2.27 to 2.34 and 2 at 2.91 to 2.98 Å) [CuCl₆ octahedron, uneven bonds, angles 85 to 95°]", "Cl1 and Cl6": "2 Ag at 2.46 to 2.68 Å, 1 Na at 2.69 to 2.79 Å and 1 Cu at 2.91 to 2.98 Å", "Cl2 and Cl5": "1 Cu at 2.27 to 2.34 Å, 2 Ag (1 at 2.51 to 2.61 and 1 at 2.84 to 3.17 Å) and 1 Na at 2.78 to 2.88 Å", "Cl3 and Cl4": "1 Cu at 2.29 to 2.34 Å, 1 Na at 2.75 to 3.03 Å and 2 Ag at 2.55 to 2.90 Å"}, "shortest_distances_of_other_pairs_Å": {"Ag–Cu": 3.47, "Na–Ag": 3.5}, "lowest_mixture_of_other_formulas": [{"formula": "CuCl2", "space_group": "C2/m", "share_of_atoms": 0.3, "formation_energy_eV_per_atom": -0.755, "structure_is_from": "the Materials Project"}, {"formula": "Ag3Cl5", "space_group": "C2/m", "share_of_atoms": 0.267, "formation_energy_eV_per_atom": -0.584, "structure_is_by_analogy": true}, {"formula": "Ag3Cl4", "space_group": "P-1", "share_of_atoms": 0.233, "formation_energy_eV_per_atom": -0.626, "structure_is_by_analogy": true}, {"formula": "NaCl", "space_group": "Fm-3m", "share_of_atoms": 0.2, "formation_energy_eV_per_atom": -2.098, "structure_is_from": "the Materials Project"}], "energy_above_that_mixture_meV_per_atom": 36}, "structure": {"cell": {"a": 6.44, "b": 6.511, "c": 6.948, "alpha": 62.44, "beta": 88.44, "gamma": 65.8}, "sites": [["Na", "1a", 0, 0, 0], ["Ag", "1a", 0.298, 0.3988, 0.8911], ["Ag", "1a", 0.8034, 0.3866, 0.4251], ["Cu", "1a", 0.4797, 0.0217, 0.463], ["Cl", "1a", 0.0697, 0.5056, 0.186], ["Cl", "1a", 0.2654, 0.8657, 0.7001], ["Cl", "1a", 0.4079, 0.8944, 0.2262], ["Cl", "1a", 0.5764, 0.1694, 0.6794], ["Cl", "1a", 0.6844, 0.2114, 0.2159], ["Cl", "1a", 0.8993, 0.509, 0.6844]], "relaxed_in": "r²SCAN", "before_relaxation": {"source": "a calculated one from the Alexandria database", "space_group": "P1", "cell": {"a": 6.554, "b": 6.655, "c": 6.96, "alpha": 63.15, "beta": 88.1, "gamma": 66.86}, "sites": [["Na", "1a", 0, 0, 0], ["Ag", "1a", 0.2941, 0.4035, 0.886], ["Ag", "1a", 0.7898, 0.4044, 0.4089], ["Cu", "1a", 0.4655, 0.0352, 0.455], ["Cl", "1a", 0.0544, 0.5179, 0.1615], ["Cl", "1a", 0.2755, 0.8603, 0.7045], ["Cl", "1a", 0.4052, 0.8932, 0.2289], ["Cl", "1a", 0.5586, 0.1918, 0.6628], ["Cl", "1a", 0.6627, 0.2255, 0.2022], ["Cl", "1a", 0.9205, 0.4881, 0.6832]]}}, "notes_on_the_results": {"notes": ["DFT reaches this structure both by itself and after a learned potential has taken the relaxation's first steps. No distortion of lower symmetry was looked for, except any that an order of spins or orbitals brings, so the crystal may be unstable against one.", "Through its 6 Cl, Na shares a face with 1 Ag, edges with 3 Ag, and corners with 3 Ag and 6 Cu. Through its 6 Cl, Ag1 shares a face with 1 Cu, edges with 3 Na, and corners with 6 Ag (Ag–Cl–Ag 119 to 140°) and 3 Cu. Through its 6 Cl, Ag2 shares a face with 1 Na, edges with 3 Cu, and corners with 3 Na and 6 Ag (Ag–Cl–Ag 119 to 140°). Through its 6 Cl, Cu shares a face with 1 Ag, edges with 3 Ag, and corners with 6 Na and 3 Ag.", "Without a U, the gap in r²SCAN of a compound with moments on an open d shell can be several times too narrow."]}, "run_times": {"relaxation_and_ground_state": ["The learned potential PET-MAD, first guess at the structure, which DFT may not use (10 atoms): 9 s on 4 vCPUs (Intel Xeon).", "r²SCAN single point, 3 runs (10 atoms): from 31 s (5×5×5 k-mesh, light settings) to 60 s (48 k-points, spin-polarised) on 4 vCPUs (Intel Xeon), summing to 2.4 min.", "r²SCAN single point, 20 runs (spin-polarised): from 14 s (10 atoms, 144 k-points, light settings) to 96 s (20 atoms, 224 k-points) on 16 vCPUs, summing to 11 min.", "r²SCAN relaxation, 2 runs (10 atoms, spin-polarised, 6 steps): 29 s (4×4×4 k-mesh) and 89 s (180 k-points) on 16 vCPUs.", "r²SCAN single point with band energies, 2 runs (20 atoms, 224 k-points, spin-polarised): 2.2 min (bands at 68 k-points) and 3.9 min (bands at 188 k-points) on 16 vCPUs.", "Together these used 5.4 vCPU-hours."]}}